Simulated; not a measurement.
{"formula": "C15H20O3", "space_group": "Cc", "property": "orbital make-up of the electronic states", "method": {"name": "r²SCAN+rVV10, with Löwdin's projections of the states", "program": "our DFT code", "known_error": "In our tests on 61 crystals, our DFT code and VASP agreed within 0.05 eV on a centre and 1 point on a share nine times in ten, but another choice of orbitals often changes a share by 10 to 60% of itself, and typically moves a centre by 0.1 eV, or by 0.3 for an early metal's d and 0.7 for a metal's p."}, "notes": ["Our DFT code projects the states on free atoms' orbitals, made orthogonal by Löwdin's method, and our own script averages over energy, so counts and shares are approximate.", "A shell's centre is the mean energy of the middle 80% of its filled states, over all its element's atoms, and its marks are the means around their 10% and 90% points. Its count includes its share of the bonds, so a formally empty shell has one too.", "Energies are from the valence-band top, and states are counted down to −12 eV. A shell may have gaps between its marks, so its centre is a mean and needn't be a level. Weight in a distant band can pull a mark far out, and the centre too.", "The shares of the highest filled and the lowest empty state are means over any states that are degenerate with them. Those within 0.3 eV can differ, since a flatter band nearby can outweigh that state.", "The rest of the states lies in shells that aren't named, such as most elements' outer s, or in no orbital, as between the atoms.", "The remaining notes are on the crystal's structure and ground state.", "In a crystal of molecules, the gap in r²SCAN+rVV10 was typically 35 to 45% narrower than by G₀W₀ in our tests."], "caution": "Some of these results are doubtful; see the notes after them.", "structure": {"cell": {"a": 11.142, "b": 8.738, "c": 12.545, "beta": 96.8}, "sites": [["C", "4a", 0, 0.011, 0], ["C", "4a", 0.0028, 0.0743, 0.3107], ["C", "4a", 0.048, 0.3217, 0.4135], ["C", "4a", 0.0623, 0.2694, 0.5325], ["C", "4a", 0.0673, 0.3876, 0.9152], ["C", "4a", 0.0987, 0.1908, 0.347], ["C", "4a", 0.1074, 0.1014, 0.5295], ["C", "4a", 0.1236, 0.4611, 0.3889], ["C", "4a", 0.1396, 0.4388, 0.2704], ["C", "4a", 0.1625, 0.2666, 0.2591], ["C", "4a", 0.1791, 0.1042, 0.4331], ["C", "4a", 0.2656, 0.1343, 0.6756], ["C", "4a", 0.355, 0.332, 0.0472], ["C", "4a", 0.4493, 0.2157, 0.0895], ["C", "4a", 0.4577, 0.4845, 0.3822], ["H", "4a", 0.0342, 0.1238, 0.0267], ["H", "4a", 0.0575, 0.3803, 1.0008], ["H", "4a", 0.0556, 0.4713, 0.2211], ["H", "4a", 0.122, 0.2904, 0.8947], ["H", "4a", 0.1351, 0.3372, 0.5757], ["H", "4a", 0.1295, 0.2216, 0.1801], ["H", "4a", 0.2126, 0.4495, 0.4362], ["H", "4a", 0.2121, 0.5095, 0.245], ["H", "4a", 0.2307, 0.2301, 0.7192], ["H", "4a", 0.2591, 0.2391, 0.2724], ["H", "4a", 0.2761, 0.3281, 0.0906], ["H", "4a", 0.3173, 0.0596, 0.7336], ["H", "4a", 0.3244, 0.1788, 0.6187], ["H", "4a", 0.3249, 0.3117, 0.9619], ["H", "4a", 0.3878, 0.4012, 0.3571], ["H", "4a", 0.4112, 0.1008, 0.0775], ["H", "4a", 0.4529, 0.1565, 0.8846], ["H", "4a", 0.473, 0.2343, 0.1759], ["H", "4a", 0.4735, 0.4367, 0.7253], ["H", "4a", 0.477, 0.1239, 0.3714], ["O", "4a", 0.1703, 0.0428, 0.6243], ["O", "4a", 0.2777, 0.0489, 0.4279], ["O", "4a", 0.4023, 0.4839, 0.0616]], "relaxed_in": "r²SCAN+rVV10", "starting_structure": "a measured one from the Crystallography Open Database"}, "values": {"filled_shells": {"C 2p": {"electrons_per_atom": 2.8, "centre_eV": -4.84, "lower_mark_eV": -9.0, "upper_mark_eV": -1.8}, "H 1s": {"electrons_per_atom": 0.7, "centre_eV": -5.11, "lower_mark_eV": -10.1, "upper_mark_eV": -2.1}, "O 2p": {"electrons_per_atom": 4.4, "centre_eV": -3.77, "lower_mark_eV": -7.6, "upper_mark_eV": -0.5}}, "shares_within_0.3_eV_of_the_valence_band_top_percent": {"O 2p": 53, "C 2p": 38, "H 1s": 6, "the rest": 3}, "shares_within_0.3_eV_of_the_conduction_band_bottom_percent": {"C 2p": 61, "O 2p": 28, "H 1s": 2, "the rest": 9}, "shares_of_the_highest_filled_state_percent": {"O 2p": 53, "C 2p": 39, "H 1s": 5, "the rest": 3}, "shares_of_the_lowest_empty_state_percent": {"C 2p": 60, "O 2p": 28, "H 1s": 3, "the rest": 9}}, "ground_state": {"method": "r²SCAN+rVV10", "program": "our DFT code", "energy_above_hull_meV_per_atom": 179, "magnetic_order": "none"}, "notes_on_the_results": {"notes": ["What a shell has below the lowest energy that is counted, as in the 2s bands of N, O and F, is left out, so its count can be short. That limit may run through a band here, so the marks and centres of H 1s may depend on it.", "The remaining notes are on the crystal's structure and ground state.", "Its volume ends 8% smaller than in the measured structure from which it began. The calculation leaves out thermal and zero-point expansion."]}, "run_times": {"this_property": ["Our DFT code, r²SCAN+rVV10 single point with density of states (76 atoms, 48 k-points, 320-point k-mesh for the density of states): 4.5 min on 16 vCPUs (Intel Xeon)."]}}